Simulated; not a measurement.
{"formula": "La3Rh8Pt", "space_group": "R-3m", "property": "Bader charges", "method": {"name": "r²SCAN, with Bader's analysis of the density", "program": "our DFT code", "known_error": "In our tests on over 100 crystals, our DFT code's and VASP's mean charges of an element differed by 0.01 e in the median, and by about 0.3 e at most, in perchlorates, where our DFT code's match a calculation with all the electrons."}, "notes": ["Sites are numbered by element in the order of the structure's list, and are given only where an element's atoms differ by 0.05 e or more.", "A Bader charge is not an oxidation state: in a salt it's usually smaller, and in an alloy it also counts how the atoms share the space.", "Our own script averages the atoms' charges, and gives any maximum of the density on a bond between two like atoms of a non-metal or metalloid to those atoms.", "Electrons between the atoms, as in an electride, count as an atom's unless the density has a maximum there.", "The values leave out spin–orbit coupling."], "values": {"mean_charges_e": {"La": 1.5, "Rh": -0.44, "Pt": -0.97}, "charges_of_unlike_sites_e": {"La1": 1.58, "La2": 1.46, "Rh1": -0.31, "Rh2": -0.48}, "mean_basin_volumes_Å3": {"La": 19.7, "Rh": 17.3, "Pt": 20.9}}, "structure": {"cell": {"a": 5.336, "c": 26.588}, "sites": [["La", "3a", 0, 0, 0], ["La", "6c", 0, 0, 0.1371], ["Rh", "6c", 0, 0, 0.3322], ["Rh", "18h", 0.1667, 0.8333, 0.2527], ["Pt", "3b", 0, 0, 0.5]], "relaxed_in": "r²SCAN", "starting_structure": "a calculated one from the Open Quantum Materials Database"}, "ground_state": {"method": "r²SCAN", "program": "our DFT code", "energy_above_hull_meV_per_atom": 0, "magnetic_order": "none"}, "run_times": {"this_property": ["Our DFT code, r²SCAN single point with Bader charges (12 atoms, 500 k-points): 38 s on 4 vCPUs (AMD EPYC)."]}}